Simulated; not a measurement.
{"formula": "AlS", "space_group": "C2/m", "property": "relaxed structure and formation energy", "method": {"name": "r²SCAN+rVV10", "program": "dft", "known_error": "On layered crystals in our tests, it missed measured formation enthalpies by 0.08 eV per atom and volumes by 1.9% on average. Its competing phases and elements may have used any of our builds. Put on one zero, their energies agreed within 0.13 meV per atom in nine of ten, but about one magnetic run in fifty ended in another state."}, "notes": ["The hull is built from a list of measured and predicted phases of these elements, in the same method. Most of those were relaxed by a learned potential and then loosely by DFT, which in a few left the potential's cell as it was.", "The formation energy is relative to fcc Al and orthorhombic S₈.", "The gap in r²SCAN+rVV10 is typically 20 to 30% too narrow, by our tests."], "values": {"formation_energy_eV_per_atom": -0.953, "energy_above_hull_meV_per_atom": 97, "cohesive_energy_eV_per_atom": 4.36, "band_gap_eV": 2.09, "gap_is_direct": false, "least_direct_gap_eV": 3.11, "density_g_per_cm3": 2.14, "volume_Å3_per_atom": 22.95, "magnetic_order": "none", "dimensions_of_bonding": 2, "is_polar": false, "nearest_neighbours_Å": {"Al–S": 2.31}, "neighbours": {"Al": "3 S (2 at 2.31 and 1 at 2.35 Å) and 1 Al at 2.58 Å [AlS₃, with angles of 95 and 102°]", "S": "3 Al (2 at 2.31 and 1 at 2.35 Å)"}, "lowest_mixture_of_other_formulas": [{"formula": "Al2S3", "space_group": "I4_1/amd", "share_of_atoms": 0.833, "formation_energy_eV_per_atom": -1.26, "structure_is_from": "the Materials Project"}, {"formula": "Al", "share_of_atoms": 0.167}], "energy_above_that_mixture_meV_per_atom": 97}, "structure": {"cell": {"a": 10.007, "b": 3.594, "c": 5.859, "beta": 119.36}, "sites": [["Al", "4i", 0.1423, 0, 0.0602], ["S", "4i", 0.2024, 0, 0.7192]], "relaxed_in": "r²SCAN+rVV10", "before_relaxation": {"source": "a calculated one from the Alexandria database", "space_group": "C2/m", "cell": {"a": 9.927, "b": 3.615, "c": 6.702, "beta": 114.85}, "sites": [["Al", "4i", 0.1402, 0, 0.0483], ["S", "4i", 0.2162, 0, 0.7589]]}}, "notes_on_the_results": {"notes": ["DFT reaches this structure both by itself and after a learned potential has taken the relaxation's first steps. No distortion of lower symmetry was looked for, except any that an order of spins or orbitals brings, so the crystal may be unstable against one.", "Through its 3 S, Al shares edges with 2 Al, and corners with 2 Al (Al–S–Al 102°).", "The strongest bonds, judged by their lengths, form layers, and the shortest contact between those is S–S at 3.58 Å.", "Another structure of this formula, one built by analogy with a form of GaS, in space group P6_3/mmc, lies 58 meV per atom below the crystal. That structure has a formation energy of −1.011 eV per atom and 21.9 Å³ per atom, and is listed with 8 atoms in its primitive cell. On its own mesh of k-points, that structure's gap is 1.7 eV in r²SCAN+rVV10.", "No moments survive from a start with parallel spins.", "The band gap is indirect, from the zone-boundary point k = (1, 0, −0.5) to a point near k = (0.06, 0, −0.17). The least direct gap lies at a point near k = (0.8, 0, −0.13). Here k is in the reciprocal axes of the conventional cell."]}, "run_times": {"relaxation_and_ground_state": ["The learned potential PET-MAD, first guess at the structure, which DFT may not use (4 atoms): 9 s on 4 vCPUs (AMD EPYC).", "r²SCAN+rVV10 single point, 2 runs (4 atoms, spin-polarised): 10 s (100 k-points) and 14 s (108 k-points) on 4 vCPUs (Intel Xeon).", "r²SCAN+rVV10 relaxation, 3 runs (4 atoms): from 11 s (60 k-points, 7 steps) to 14 s (108 k-points, 9 steps) on 4 vCPUs (Intel Xeon), summing to 38 s.", "r²SCAN+rVV10 relaxation (4 atoms, 480 k-points, 2 steps): 7 s on 16 vCPUs (Intel Xeon).", "r²SCAN+rVV10 single point with band energies, 3 runs (4 atoms, 108 k-points): from 6 s (bands at 32 k-points) to 9 s (bands at 11 k-points) on 4 vCPUs (Intel Xeon), summing to 24 s.", "Together these used 8.2 vCPU-minutes."]}}